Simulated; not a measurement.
{"formula": "CdZnO2", "space_group": "Cm", "property": "effective masses", "method": {"name": "r²SCAN without spin–orbit coupling or phonons, as the bare bands' conductivity masses, averaged over each edge's carriers at 300 K", "program": "The DFT code and BoltzTraP2 26.3.1"}, "notes": ["A carrier's mass is the harmonic mean over directions.", "The distance to the next band is the least at one k-point, among the states within 0.1 eV of the edge.", "Values are capped at 50 mₑ. A heavier mass is only rough, and the interpolation's noise can make it far too light.", "The remaining notes are on the crystal's structure and ground state.", "The gap of an oxide of Zn, Cd, In or tetravalent Sn in r²SCAN is often half the real one."], "caution": "Some of these results are doubtful; see the notes after them.", "values": {"electron_mass_mₑ": 0.13, "electron_masses_by_direction_mₑ": {"at 30° from the normal to the ab plane": 0.12, "across that direction": 0.14}, "electron_density_of_states_mass_mₑ": 0.12, "effective_density_of_conduction_states_at_300_K_per_cm3": 1.1e+18, "conduction_bottom_at": "Γ", "distance_to_the_next_conduction_band_eV": 4.79, "hole_mass_mₑ": 1.5, "hole_masses_by_direction_mₑ": {"along b": 0.62, "at 19° from [101]": 2.5, "at 25° from [10−1]": "over 50"}, "hole_density_of_states_mass_mₑ": 3.9, "effective_density_of_valence_states_at_300_K_per_cm3": 2e+20, "valence_top_at": "Γ", "distance_to_the_next_valence_band_eV": 0.16}, "structure": {"cell": {"a": 12.443, "b": 3.156, "c": 5.298, "beta": 89.41}, "sites": [["Cd", "2a", 0, 0, 0], ["Cd", "2a", 0.2399, 0, 0.0548], ["Zn", "2a", 0.3644, 0, 0.4908], ["Zn", "2a", 0.6288, 0, 0.538], ["O", "2a", 0.2176, 0, 0.6429], ["O", "2a", 0.4862, 0, 0.7007], ["O", "2a", 0.615, 0, 0.1701], ["O", "2a", 0.8548, 0, 0.2432]], "relaxed_in": "r²SCAN", "starting_structure": "a calculated one from the Alexandria database"}, "ground_state": {"method": "r²SCAN", "program": "dft", "energy_above_hull_meV_per_atom": 85, "magnetic_order": "none"}, "notes_on_the_results": {"notes": ["Holes, whose edge lies at Γ: 0.62 mₑ along b, 2.52 at 19° from [101] and 97 at 25° from [10−1], with a harmonic mean of 1.48. Their density-of-states mass, with all bands and valleys, is 3.92 mₑ. At the edge's own wavevector, the next band lies 0.24 eV lower. Among the states within 0.1 eV of the edge, that vertical distance falls to about 0.16 eV.", "The gap of these bands, 0.40 eV, is well under HSE06's with spin–orbit coupling, 1.38, so a light band's mass is probably too light.", "The remaining notes are on the crystal's structure and ground state.", "Another structure of this formula, one from Alexandria in space group Pna2_1, lies 44 meV per atom below the crystal."], "on_the_method": {"known_error": "These bands' gap is far from HSE06's, which our tests don't cover, and a light band's mass can then be off by a factor of two or more."}}, "run_times": {"this_property": ["r²SCAN single point with band energies (8 atoms, 240 k-points, bands at 138 k-points): 19 s on 4 vCPUs (AMD EPYC).", "r²SCAN single point with band energies, 4 runs (8 atoms, 240 k-points): from 9 s (bands at 291 k-points) to 10 s (bands at 320 k-points) on 16 vCPUs (AMD EPYC), summing to 37 s.", "BoltzTraP2, band interpolation and Boltzmann transport (8 atoms, 5 bands, 658 irreducible k-points): 10 s on 4 vCPUs (AMD EPYC).", "Together these used 12 vCPU-minutes."]}}